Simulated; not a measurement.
{"formula": "Tl2PbCrCl6", "space_group": "P-1", "property": "relaxed structure and formation energy", "method": {"name": "r²SCAN+U+rVV10 (U = 1 eV on Cr)", "program": "dft", "known_error": "On oxides and halides with a U in our tests, it missed measured formation enthalpies by 0.03 eV per atom and volumes by 2% on average. Its competing phases and elements may have used any of our builds. Put on one zero, their energies agreed within 0.13 meV per atom in nine of ten, but about one magnetic run in fifty ended in another state."}, "notes": ["A learned potential took the relaxation's first steps, and DFT finished it. No distortion of lower symmetry was looked for, except any that an order of spins or orbitals brings, so the crystal may be unstable against one.", "The values with spin–orbit coupling rest on a further run, with no atom moved and the spins started along c. All the others leave it out. In our tests on four compounds of Pb, formation energies lay 0.12 eV per atom below measured enthalpies on average without the coupling, and 0.03 below with it.", "The hull is built from a list of measured and predicted phases of these elements, in the same method. Most of those were relaxed by a learned potential and then loosely by DFT, which in a few left the potential's cell as it was.", "The energies of the metals with a U, and of O₂, F₂ and Cl₂, each have a shift that is fitted to measured formation enthalpies.", "A label such as Cl1 counts that element's sites, in the structure's order.", "The formation energy is relative to hcp Tl, fcc Pb, Cr's fitted energy and Cl₂'s fitted energy.", "Our list of phases has no other structure of this formula, so none was compared.", "Its gap is called direct or indirect in the zone of the magnetic cell, which is twice as large as the crystal's primitive cell and folds its bands.", "In our tests on five chlorides and bromides, the gap in r²SCAN with a U was up to 1.5 eV too narrow.", "r²SCAN+U+rVV10 can choose the wrong magnetic order, or give one to a crystal that really has none."], "caution": "Some of these results are doubtful; see the notes after them.", "structure": {"cell": {"a": 7.145, "b": 7.08, "c": 7.422, "alpha": 62.77, "beta": 60.94, "gamma": 89.56}, "sites": [["Tl", "2i", 0.2355, 0.7337, 0.5004], ["Pb", "1a", 0, 0, 0], ["Cr", "1e", 0.5, 0.5, 0], ["Cl", "2i", 0.2098, 0.3533, 0.9843], ["Cl", "2i", 0.2171, 0.2817, 0.4922], ["Cl", "2i", 0.3655, 0.8185, 0.9626]], "relaxed_in": "r²SCAN+U+rVV10 (U = 1 eV on Cr)", "before_relaxation": {"source": "a calculated one from the Alexandria database", "space_group": "P-1", "cell": {"a": 7.181, "b": 7.238, "c": 7.607, "alpha": 62.1, "beta": 61.86, "gamma": 89.81}, "sites": [["Tl", "2i", 0.2306, 0.7266, 0.5051], ["Pb", "1a", 0, 0, 0], ["Cr", "1e", 0.5, 0.5, 0], ["Cl", "2i", 0.207, 0.3477, 0.9968], ["Cl", "2i", 0.2163, 0.2878, 0.4993], ["Cl", "2i", 0.3696, 0.8151, 0.9518]]}}, "values": {"formation_energy_eV_per_atom": -1.259, "energy_above_hull_meV_per_atom": 47, "band_gap_eV": 1.34, "gap_is_direct": false, "least_direct_gap_eV": 1.37, "density_g_per_cm3": 5.21, "volume_Å3_per_atom": 28.05, "magnetic_order": "antiferromagnetic", "kind_of_order_is_decided_in_this_method": true, "net_moment_μB_per_formula_unit": 0.0, "formation_energy_with_spin_orbit_eV_per_atom": -1.191, "band_gap_with_spin_orbit_eV": 1.26, "dimensions_of_bonding": 3, "is_polar": false, "nearest_neighbours_Å": {"Cr–Cl": 2.4, "Pb–Cl": 2.84, "Tl–Cl": 3.21}, "neighbours": {"Tl": "6 Cl at 3.21 to 3.37 Å [2 more Cl at 3.85 to 3.94 Å]", "Pb": "6 Cl (2 at 2.84 and 4 at 2.85 Å) [PbCl₆ octahedron, angles 86 to 94°]", "Cr": "6 Cl (4 at 2.40 and 2 at 2.74 Å) [CrCl₆ octahedron, uneven bonds]", "Cl1": "1 Cr at 2.40 Å, 1 Pb at 2.85 Å (Cr–Cl–Pb 148°) and 2 Tl at 3.27 and 3.34 Å", "Cl2": "1 Cr at 2.74 Å, 1 Pb at 2.84 Å (Cr–Cl–Pb 167°) and 2 Tl at 3.21 and 3.23 Å", "Cl3": "1 Cr at 2.40 Å, 1 Pb at 2.85 Å (Cr–Cl–Pb 145°) and 2 Tl at 3.26 and 3.37 Å"}, "lowest_mixture_of_other_formulas": [{"formula": "TlCrCl3", "space_group": "P2_1/c", "share_of_atoms": 0.5, "formation_energy_eV_per_atom": -1.304, "structure_is_from": "our own calculations"}, {"formula": "TlPb2Cl5", "space_group": "P2_1/c", "share_of_atoms": 0.4, "formation_energy_eV_per_atom": -1.346, "structure_is_from": "the Materials Project"}, {"formula": "TlCl", "space_group": "Pm-3m", "share_of_atoms": 0.1, "formation_energy_eV_per_atom": -1.158, "structure_is_from": "the Materials Project"}], "energy_above_that_mixture_meV_per_atom": 47}, "notes_on_the_results": {"notes": ["Through its 6 Cl, Tl shares edges with 3 Tl, 2 Pb and 2 Cr, and corners with 2 Pb and 2 Cr. Through its 6 Cl, Pb shares edges with 4 Tl, and corners with 4 Tl and 6 Cr. Through its 6 Cl, Cr shares edges with 4 Tl, and corners with 4 Tl and 6 Pb.", "Occupations of the d shells' natural orbitals, out of 1 for each spin, with U = 1 eV on Cr: Cr, majority 0.99 × 3, 0.96, 0.27 and minority 0.17, 0.09, 0.05, 0.04 × 2.", "The electrons with a U may settle in several states, and this is the lowest that a search found in this cell."]}, "run_times": {"relaxation_and_ground_state": ["The learned potential PET-OMat, first guess at the structure, which DFT may not use (10 atoms): 6 s on 4 vCPUs (Intel Xeon).", "r²SCAN+U+rVV10 single point, 11 runs (spin-polarised): from 5 s to 11 s (both of those: 20 atoms, 12 k-points, light settings) on 16 vCPUs (Intel Xeon), summing to 81 s.", "r²SCAN+U+rVV10 single point, 6 runs (10 atoms, spin-polarised, light settings): from 17 s to 20 s (both of those: 24 k-points) on 4 vCPUs (Intel Xeon), summing to 1.8 min.", "r²SCAN+U+rVV10 search for the lowest filling of the orbitals, 2 runs (spin-polarised, light settings): 36 s (10 atoms, 12 k-points) and 50 s (20 atoms, 4 k-points) on 4 vCPUs (Intel Xeon).", "r²SCAN+U+rVV10 relaxation, 4 runs (spin-polarised): from 18 s (10 atoms, 150 k-points, 2 steps) to 36 s (20 atoms, 90 k-points, 2 steps) on 16 vCPUs (Intel Xeon), summing to 97 s.", "r²SCAN+U+rVV10 single point with band energies, 3 runs (20 atoms, spin-polarised): from 14 s (12 k-points, bands at 14 k-points) to 76 s (90 k-points, bands at 89 k-points) on 16 vCPUs (Intel Xeon), summing to 2.5 min.", "r²SCAN+U+rVV10+SOC single point with band energies (20 atoms, 12 k-points, bands at 14 k-points): 56 s on 16 vCPUs (Intel Xeon).", "Together these used 1.9 vCPU-hours."]}}